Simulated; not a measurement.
{"formula": "FrRbAt2O6", "space_group": "Pm", "property": "electric field gradients and quadrupole couplings", "method": {"name": "r²SCAN", "program": "dft", "known_error": "In our tests on 74 crystals, 83 quadrupole couplings of various elements lay typically 10% from the measured ones, and within 25% four times in five, though small ones can be far off."}, "notes": ["The gradients are for atoms at rest. Vzz is the tensor's principal value of largest size. A coupling is the size of eQVzz/h, for the isotope's tabulated quadrupole moment Q (Stone, IAEA, INDC(NDS)-0833, 2021). A site's number counts its element's sites in the structure's order.", "Spin–orbit coupling is left out, which can move the gradients at and beside At. In our tests it moved some heavy elements' by next to nothing, and Bi's in Bi₂Se₃ by over half.", "We haven't compared a gradient at Fr, At1 and At2 with measurement, so the known error doesn't cover it.", "The remaining notes are on the crystal's structure and ground state.", "Nearly all the compounds of At and Fr from which the hull is built are copies of like elements' compounds, so a missing competing phase is likelier than usual.", "Spin–orbit coupling, left out unless a result names it, is strong in At. In our r²SCAN tests it raised four astatides' formation energies by 0.2 eV per At atom, lowered KAtF₄'s by as much, and narrowed the astatides' gaps by up to 0.9 eV.", "The gap in r²SCAN is typically 20 to 30% too narrow, by our tests.", "With spin–orbit coupling a gap in r²SCAN is usually too narrow, so it needn't be nearer the real one than the gap without."], "caution": "Some of these results are doubtful; see the notes after them.", "values": {"sites": {"Fr": {"Vzz_1e21_V_per_m2": 5.58, "asymmetry": 0.03}, "Rb": {"Vzz_1e21_V_per_m2": -1.04, "asymmetry": 0.95, "Vzz_axis": "at 35° to its shortest bond (to O)", "isotope": "87Rb", "quadrupole_coupling_size_MHz": 3.35, "highest_NQR_line_MHz": 1.91}, "At1": {"Vzz_1e21_V_per_m2": -72.6, "asymmetry": 0.02}, "At2": {"Vzz_1e21_V_per_m2": -69.9, "asymmetry": 0.1}, "O1": {"Vzz_1e21_V_per_m2": 13.9, "asymmetry": 0.07, "isotope": "17O", "quadrupole_coupling_size_MHz": 8.58, "highest_NQR_line_MHz": 2.57}, "O2": {"Vzz_1e21_V_per_m2": 13.8, "asymmetry": 0.0, "isotope": "17O", "quadrupole_coupling_size_MHz": 8.52, "highest_NQR_line_MHz": 2.56}, "O3": {"Vzz_1e21_V_per_m2": 14.2, "asymmetry": 0.04, "isotope": "17O", "quadrupole_coupling_size_MHz": 8.78, "highest_NQR_line_MHz": 2.63}, "O4": {"Vzz_1e21_V_per_m2": 14.2, "asymmetry": 0.03, "isotope": "17O", "quadrupole_coupling_size_MHz": 8.82, "highest_NQR_line_MHz": 2.64}}}, "structure": {"cell": {"a": 4.526, "b": 6.502, "c": 6.501, "beta": 90.31}, "sites": [["Fr", "1a", 0, 0, 0], ["Rb", "1b", -0.0018, 0.5, 0.5058], ["At", "1a", 0.5158, 0, 0.5135], ["At", "1b", 0.4829, 0.5, 0.0182], ["O", "1a", 0.945, 0, 0.4902], ["O", "1b", 0.0542, 0.5, 0.9873], ["O", "2c", 0.494, 0.2273, 0.7074], ["O", "2c", 0.5039, 0.2807, 0.2197]], "relaxed_in": "r²SCAN", "starting_structure": "a guess, made by putting other elements into another crystal's structure, with its cell estimated from like compounds, by learned potentials and a fit to DFT's volumes"}, "ground_state": {"method": "r²SCAN", "program": "dft", "energy_above_hull_meV_per_atom": 10, "magnetic_order": "none"}, "notes_on_the_results": {"notes": ["Where the asymmetry is near 1, Vzz's sign and axis say little."]}, "run_times": {"this_property": ["r²SCAN single point with electric field gradients (10 atoms, 200 k-points): 54 s on 4 vCPUs (Intel Xeon)."]}}